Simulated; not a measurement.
{"film": "amorphous InGaZnO₄ (cooled at 3 K/ps)", "defect": "an oxygen vacancy", "method": "Plane-wave PAW DFT in VASP 6.6.1, with the potentials In_d, Ga_d_GW, Zn, O and H, at 450 eV, in a periodic amorphous cell of about 72 metal atoms, made self-consistent at the one k-point (¼, ¼, ¼). Each run begins with a rough one in PBEsol, which in a charged cell gives a BRMIX warning, as it starts from neutral atoms. Every run is a single point at a structure that r²SCAN relaxed in our DFT code, in a cell that a learned potential had quenched. A defect's structure is a minimum from a search about one site. It needn't be the lowest there, nor its charge the stable one. The cell has one defect for about 100 O, and a uniform background cancels any charge. Its O are matched to the perfect film's by the least movement, which also names any vacant site, and a distance from the defect is from the nearest of that site and its H. r²SCAN and LAK are meta-GGAs, and HSE06 is a screened hybrid. A hyperfine coupling, as ESR or ENDOR sees it, is between the cell's one unpaired electron and a nucleus, with the atoms at rest, scalar relativity and no spin–orbit coupling. It has an isotropic (Fermi contact) part and a dipolar one, and its principal values include both. The core's polarisation is included for O, and left out for the metals. The nuclear g-factors are 5.586 for ¹H, −0.758 for ¹⁷O, 1.231 for ¹¹⁵In, 1.344 for ⁶⁹Ga and 0.350 for ⁶⁷Zn, from PySCF's table. An atom's spin is that within its own sphere, so the atoms' spins add up to less than one, and H's small sphere holds only about 37% of a neutral H atom's. The spread is the share of the atoms over which the spin lies, by the participation ratio of their spins' sizes. The pattern's standard deviation is that in field of all the ESR lines together, resolved splittings included, from the couplings of all the cell's In, Ga and H, taken as those isotopes, over all directions, at a g of 2 and in a much greater field. It isn't one line's width, and where one nucleus gives most of it, ESR may see separate lines. In, Ga and Zn count as bonded to O within 2.65, 2.35 and 2.5 Å, and to H within 2.45, 2.2 and 2.25, and H to O within 1.3.", "film's_making": "The film is modelled by 8 cubic, periodic and stoichiometric cells of 168 atoms, with no surface and no hydrogen of their own. A learned potential cooled each from a melt, at 3 K/ps from 1,900 to 700 K, at no pressure. r²SCAN relaxed the cells to zero pressure, though a cube keeps a shear stress of about 1 GPa, and aged them: it put a vacancy (neutral, and +2) or a proton at each O, or a hydride beside each metal atom, relaxed, undid that and relaxed again, and kept any form that was over 0.04 eV lower with no O–O or metal–metal bond. A wider search can still find lower ones. A sputtered or ALD film isn't made so, and its structure may differ.", "known_errors": "Such a form is almost never the stable one, and many sites have none. Of about 2,100, 99% lay over the mean of the two neighbouring charges in HSE06, and a neutral H atom by 1.7 to 3.2 eV. In eight small radicals in r²SCAN, each element's largest principal values were on average within 3% of those of PySCF with all electrons. In another, whose spin lies in a p orbital of O, r²SCAN's isotropic part there was 50% too large, and HSE06's 4%. At a Zn with spin in its d shell, the core's term that is left out can exceed the isotropic coupling. In six defects' cells in r²SCAN, four k-points moved the largest isotropic coupling by at most 3%, though in three the gap closed, so a larger cell, which wasn't tried, might not hold the electron so. LAK's and HSE06's values are at r²SCAN's structure, and would differ at their own. No second code has repeated a film.", "lab_check": "Against the largest principal values at ten nuclei, of interstitial Zn in ZnSe, H in CaF₂, muonium in MgO and the radicals ZnH, GaO and InO, HSE06's median miss was 5%, with eight within 30%, which passes our bars of 15% and three quarters. r²SCAN's was 5%, and LAK's 6%. But the only Ga and In among them, in GaO and InO, were 46 and 68% too small in HSE06, 30 and 44% in r²SCAN, and 10 and 12% in LAK. We found no measured coupling of a vacancy, or in a film.", "series": "Hyperfine couplings: oxygen vacancies in amorphous InGaZnO₄ (cooled at 3 K/ps)", "cell": {"name": "cell 1, site 114", "atoms_with_no_defect": "In24 Ga24 Zn24 O96", "side_Å": 12.86, "film's_density_g/cm³": 5.88}, "charge": "+1", "metals_about_the_vacant_site_in_the_perfect_film": "InGaZn2", "atoms_within_4_Å_of_the_defect_or_described_below,_by_their_numbers_in_this_cell,_xyz_in_Å": "the vacant site: 0.00 0.00 0.00; In 15: 0.36 -0.08 -1.66; Ga 44: 0.18 -1.27 1.55; Zn 65: 0.93 1.85 1.09; O 101: 1.25 0.09 2.09; O 90: -1.51 -0.55 1.89; Zn 49: -2.60 -0.32 0.33; O 110: 1.28 -2.33 0.31; O 79: -0.19 2.64 -1.26; O 82: -0.81 2.46 1.41; O 109: 3.09 -0.20 -0.59; O 143: -2.82 0.72 -1.22; O 141: -1.06 0.65 -3.08; O 152: 0.15 -2.14 -2.75; Ga 32: -1.89 2.17 -2.01; O 153: 1.68 0.57 -3.08; O 159: -2.79 -2.22 0.23; Ga 33: 3.03 -2.01 -0.53; O 127: 2.72 2.38 1.14; O 122: -0.23 -2.77 2.58; Zn 69: 0.79 -3.49 -1.40; In 23: -2.35 1.77 2.60; Zn 48: -2.67 -0.43 -2.85; Ga 36: 0.98 0.77 3.77; In 3: 0.24 1.22 -4.69", "electrons": "one more than O²⁻, OH⁻, H⁻ and H₂ need", "spin's_spread": {"r²SCAN": 0.027, "LAK": 0.027, "HSE06": 0.023}, "atom_with_the_most_spin_in_its_sphere": {"r²SCAN": "In 15", "LAK": "In 15", "HSE06": "In 15"}, "nuclei,_which_are_any_H_and_the_atoms_with_the_most_spin_or_contact_density": [{"nucleus": "¹¹⁵In of atom 15", "neighbours": "O at 2.05, 2.15 and 2.33 Å; nearest metal Ga at 3.20 Å", "from_the_defect_Å": 1.7, "in_the_perfect_film": "O at 2.07, 2.09, 2.14, 2.16 and 2.24 Å; nearest metal Ga at 3.04 Å", "moved_from_there_Å": 0.42, "spin_in_s,_p_and_d": {"r²SCAN": "0.200 0.113 -0.007", "LAK": "0.213 0.117 -0.011", "HSE06": "0.230 0.110 -0.004"}, "isotropic_coupling_MHz": {"r²SCAN": 6299, "LAK": 6641, "HSE06": 6527}, "principal_values_MHz": {"r²SCAN": [6193, 6194, 6510], "LAK": [6529, 6530, 6865], "HSE06": [6415, 6418, 6748]}}, {"nucleus": "¹⁷O of atom 141", "neighbours_(and_how_many_O_each_metal_has)": "Zn at 1.95 Å (4 O), Ga at 2.03 Å (5 O), In at 2.15 Å (3 O), In at 2.15 Å (6 O)", "from_the_defect_Å": 3.32, "in_the_perfect_film": "Zn at 1.98 Å (4 O), Ga at 1.98 Å (5 O), In at 2.16 Å (5 O), In at 2.16 Å (6 O)", "moved_from_there_Å": 0.13, "spin_in_s,_p_and_d": {"r²SCAN": "0.002 0.044 0.000", "LAK": "0.002 0.044 0.000", "HSE06": "0.003 0.044 0.000"}, "isotropic_coupling_MHz": {"r²SCAN": -20.4, "LAK": -21.5, "HSE06": -21.3}, "principal_values_MHz": {"r²SCAN": [-11.6, -11.7, -37.9], "LAK": [-13.2, -13.3, -38.2], "HSE06": [-12.3, -12.3, -39.3]}}, {"nucleus": "¹⁷O of atom 110", "neighbours_(and_how_many_O_each_metal_has)": "Ga at 1.96 Å (4 O), Ga at 1.96 Å (4 O), Zn at 2.13 Å (5 O), In at 2.30 Å (6 O)", "from_the_defect_Å": 2.68, "in_the_perfect_film": "Ga at 1.90 Å (4 O), Zn at 2.07 Å (5 O), Ga at 2.12 Å (5 O), In at 2.18 Å (6 O)", "moved_from_there_Å": 0.1, "spin_in_s,_p_and_d": {"r²SCAN": "0.004 0.040 0.000", "LAK": "0.004 0.044 0.000", "HSE06": "0.004 0.037 0.000"}, "isotropic_coupling_MHz": {"r²SCAN": -32.2, "LAK": -34.9, "HSE06": -32.0}, "principal_values_MHz": {"r²SCAN": [-24.1, -24.3, -48.2], "LAK": [-26.7, -26.8, -51.2], "HSE06": [-24.2, -24.5, -47.2]}}, {"nucleus": "⁶⁷Zn of atom 65", "neighbours": "O at 1.86, 1.87 and 2.05 Å; nearest metal Ga at 2.89 Å", "from_the_defect_Å": 2.34, "in_the_perfect_film": "O at 1.92, 1.93, 1.99 and 2.39 Å; nearest metal Ga at 3.04 Å", "moved_from_there_Å": 0.46, "spin_in_s,_p_and_d": {"r²SCAN": "-0.001 0.002 0.005", "LAK": "-0.001 0.002 0.006", "HSE06": "0.000 0.002 0.004"}, "isotropic_coupling_MHz": {"r²SCAN": -3.4, "LAK": -5.7, "HSE06": -1.2}, "principal_values_MHz": {"r²SCAN": [-1.1, -3.9, -5.0], "LAK": [-3.3, -6.3, -7.5], "HSE06": [0.9, -1.8, -2.6]}}, {"nucleus": "⁶⁷Zn of atom 49", "neighbours": "O at 1.88, 1.91, 1.92 and 2.07 Å; nearest metal Zn at 2.89 Å", "from_the_defect_Å": 2.64, "in_the_perfect_film": "O at 1.89, 1.94, 1.97, 2.22 and 2.33 Å; nearest metal Ga at 2.87 Å", "moved_from_there_Å": 0.28, "spin_in_s,_p_and_d": {"r²SCAN": "-0.002 -0.001 0.006", "LAK": "-0.002 -0.002 0.006", "HSE06": "-0.001 -0.001 0.004"}, "isotropic_coupling_MHz": {"r²SCAN": -7.5, "LAK": -8.0, "HSE06": -6.2}, "principal_values_MHz": {"r²SCAN": [-6.5, -7.1, -8.8], "LAK": [-7.0, -7.6, -9.4], "HSE06": [-5.3, -6.0, -7.2]}}, {"nucleus": "¹¹⁵In of atom 3", "neighbours": "O at 2.15, 2.16, 2.19, 2.19, 2.26 and 2.35 Å; nearest metal In at 3.30 Å", "from_the_defect_Å": 4.85, "in_the_perfect_film": "O at 2.15, 2.16, 2.17, 2.22, 2.27 and 2.31 Å; nearest metal In at 3.19 Å", "moved_from_there_Å": 0.21, "spin_in_s,_p_and_d": {"r²SCAN": "0.002 0.000 0.000", "LAK": "0.002 0.000 0.000", "HSE06": "0.002 0.000 0.000"}, "isotropic_coupling_MHz": {"r²SCAN": 57.8, "LAK": 45.4, "HSE06": 55.6}, "principal_values_MHz": {"r²SCAN": [57.2, 57.2, 58.9], "LAK": [44.8, 45.1, 46.4], "HSE06": [54.9, 55.0, 56.9]}}, {"nucleus": "⁶⁹Ga of atom 44", "neighbours": "O at 1.82, 1.86, 1.86 and 1.96 Å; nearest metal In at 3.01 Å", "from_the_defect_Å": 2.01, "in_the_perfect_film": "O at 1.84, 1.91, 1.91, 1.97 and 2.12 Å; nearest metal Zn at 2.87 Å", "moved_from_there_Å": 0.15, "spin_in_s,_p_and_d": {"r²SCAN": "-0.002 -0.001 0.004", "LAK": "-0.003 -0.003 0.004", "HSE06": "-0.002 0.000 0.004"}, "isotropic_coupling_MHz": {"r²SCAN": -29.1, "LAK": -44.1, "HSE06": -29.8}, "principal_values_MHz": {"r²SCAN": [-23.3, -31.7, -32.2], "LAK": [-38.8, -46.7, -46.9], "HSE06": [-23.5, -32.7, -33.2]}}], "ESR_pattern's_standard_deviation_mT": {"whole": {"r²SCAN": 646.5, "LAK": 681.7, "HSE06": 670.0}, "without_the_nucleus_that_adds_most": {"r²SCAN": 7.1, "LAK": 6.0, "HSE06": 6.8}}, "run_times": ["r²SCAN single point with spin, and hyperfine couplings, in VASP (167 atoms): 1,877 s on 16 vCPUs (AMD EPYC).", "LAK single point with spin, and hyperfine couplings, in VASP (167 atoms): 2,984 s on 16 vCPUs (AMD EPYC).", "HSE06 single point with spin, and hyperfine couplings, in VASP (167 atoms): 4,898 s on 32 vCPUs (AMD EPYC)."]}